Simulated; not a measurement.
{"formula": "BaZn(CO3)F2", "space_group": "P6_3/m", "property": "point defect", "of": {"defect": "O vacancy"}, "method": {"name": "HSE06 supercell at one k-point, with the atoms held where r²SCAN left them after a search in PBEsol, and corrected for its size", "program": "VASP 6.6.1, with our DFT code for the band gap and the permittivities, and pydefect 0.10.1 for the correction", "known_error": "Seven anion vacancies' levels were 0.5 eV from measured ones on average."}, "notes": ["Charges from +2 to −2 were calculated, in a supercell of 64 atoms whose images lie 9.7 Å apart. There, at one mean-value k-point, away from Γ, VASP relaxed nine defect structures with PBEsol, and then, with r²SCAN, the best at each charge that the defect held. A relaxation stops, often at its first step in the second functional, once it is predicted to gain under 4 meV more in the first or 8 meV in the second, and that gain is counted. One that runs out of steps may have up to 50 meV left. The size correction (after Kumagai and Oba) uses a static permittivity of 7.8 to 11.6 by axis.", "The remaining notes are on the crystal's structure and ground state.", "The gap in r²SCAN is typically 20 to 30% too narrow, by our tests."], "caution": "Some of these results are doubtful; see the notes after them.", "structure": {"cell": {"a": 4.853, "c": 9.812}, "sites": [["Ba", "2b", 0, 0, 0], ["Zn", "2c", "1/3", "2/3", 0.25], ["C", "2d", "2/3", "1/3", 0.25], ["O", "6h", 0.3777, 0.1036, 0.25], ["F", "4f", "1/3", "2/3", 0.0456]], "relaxed_in": "r²SCAN", "starting_structure": "a measured one from the Crystallography Open Database"}, "values": {"host_band_gap_eV": 7.14, "stable_charges": [2, 0, -1, -2], "further_charges_may_be_stable": true, "transition_levels": [{"charges": "+2/0", "above_valence_band_eV": 2.86, "below_conduction_band_eV": 4.29}, {"charges": "0/-1", "above_valence_band_eV": 6.24, "below_conduction_band_eV": 0.91}, {"charges": "-1/-2", "above_valence_band_eV": 6.8, "below_conduction_band_eV": 0.35}]}, "ground_state": {"method": "r²SCAN", "program": "our DFT code", "energy_above_hull_meV_per_atom": 0, "magnetic_order": "none"}, "notes_on_the_results": {"notes": ["VASP then ran HSE06 on five of the defect's structures and on the perfect cell, with the atoms held. Those are the states that were stable in r²SCAN or might become so, and the hybrid hasn't tested any other charge. The valence-band top is the perfect cell's highest level, moved by r²SCAN's step from its k-point to the true top, and the gap of 7.1 eV is HSE06's by our DFT code.", "As the Fermi level rises through the gap, the defect's charge goes from +2 to 0, then −1, then −2. (+2/0) lies 2.86 eV above the valence-band top and 4.29 eV below the conduction-band bottom. It takes more than one electron at once (negative U), and there the charge +1 lies 0.31 eV higher. (0/−1) lies 6.24 eV above the valence-band top and 0.91 eV below the conduction-band bottom. (−1/−2) lies 6.80 eV above the valence-band top and 0.35 eV below the conduction-band bottom.", "Counting from the valence-band top, the study from r²SCAN's energies, in the same gap, has (+2/0) at 2.77 eV; (0/−1) at 6.06 eV; (−1/−2) at 6.72 eV.", "At a charge of +2, its nearest C (at first 1.28 Å away) moves about 0.35 Å outwards. At a charge of 0, its nearest C (at first 1.28 Å away) moves about 0.2 Å inwards. At a charge of −1, with one unpaired electron and 63% of the atoms' spin on one C, its nearest C (at first 1.28 Å away) moves about 0.2 Å inwards. At a charge of −2, its nearest C (at first 1.28 Å away) moves about 0.05 Å outwards.", "The study in r²SCAN has these doubts, which the hybrid hasn't tested. With the Fermi level at the conduction-band bottom, F on O's site and a distant vacancy of F together cost 1.0 eV less, so there this vacancy may turn into such a pair.", "In the study in r²SCAN, the last electron at a charge of −1 and −2 is bound hardly more deeply, if at all, than one that traps itself in the perfect crystal, which gains 1.49 eV with its self-interaction avoided. So it may belong or pass to the host, and those charges may not be stable. HSE06 often makes so wide a gap too narrow, by a few tenths of an eV or, in the widest, by over 2 eV, so levels may lie further from one edge or both than is given, and one just inside the true gap may be missed."]}, "run_times": {"this_property": ["Our DFT code, r²SCAN single point (16 atoms, 75 k-points): 8 s on 4 vCPUs (AMD EPYC).", "Our DFT code, HSE06 single point with band energies (16 atoms, 32 k-points, bands at 1 k-point): 26 s on 16 vCPUs (AMD EPYC).", "Our DFT code, r²SCAN single point with band energies (16 atoms, 108 k-points, bands at 4 k-points): 12 s on 4 vCPUs (AMD EPYC).", "Our DFT code, r²SCAN DFPT Γ-point phonons, permittivity and Born charges with their ground state (16 atoms, 75 k-points, further k-points of its own for the field's response): 21 s on 16 vCPUs (AMD EPYC).", "pydefect, finite-size charge corrections, 16 runs: 2 to 3 s each on 4 vCPUs, summing to 36 s.", "Its runs, timed or not, include those on the perfect crystal, and the semilocal search for the defect's structures."]}}